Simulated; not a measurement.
{"formula": "SrBiCuS3", "space_group": "Pnma", "property": "electronic permittivity and Born charges", "method": {"name": "HSE06 perturbation theory, with the ions held, on the structure from r²SCAN", "program": "dft", "known_error": "In our tests of HSE06 on 19 crystals without moments, the electronic permittivity was typically 2% from the measured one, and at worst 35% too low."}, "notes": ["The indices and the reflectance, at normal incidence, hold well below the gap and above the vibrations, and the polarisability is by Clausius and Mossotti's relation. A single permittivity is a mean over directions, and the single index and the reflectance follow from the mean electronic permittivity. The principal indices are listed lowest first, and the birefringence is their spread.", "Tensors have x along a and y in the plane of a and b, and a Born tensor is that of the atom at its site's listed position, with a row for each direction of the field. An element's sites are numbered in the structure's order.", "The structure's stability wasn't tested in HSE06.", "The values leave out spin–orbit coupling.", "The remaining notes are on the crystal's structure and ground state.", "r²SCAN puts Cu's and Ag's filled d levels too high, so such a compound's gap is typically 0.6 to 1.1 eV too narrow, and can close.", "With spin–orbit coupling a gap in r²SCAN is usually too narrow, so it needn't be nearer the real one than the gap without."], "caution": "Some of these results are doubtful; see the notes after them.", "values": {"electronic_permittivity": 7.78, "refractive_index": 2.79, "principal_refractive_indices": [2.737, 2.773, 2.859], "birefringence": 0.122, "reflectance_below_the_gap": 0.223, "electronic_polarisability_Å3_per_formula_unit": 22.3, "electronic_permittivity_tensor": [[7.49, 0, 0], [0, 8.17, 0], [0, 0, 7.69]], "born_charges_e": [{"site": "Sr", "mean": 2.86, "tensor": [[2.53, 0, -0.48], [0, 2.69, 0], [-0.21, 0, 3.36]]}, {"site": "Bi", "mean": 4.77, "tensor": [[3.86, 0, -0.26], [0, 5.95, 0], [-0.07, 0, 4.5]]}, {"site": "Cu", "mean": 0.73, "tensor": [[1.03, 0, -0.11], [0, 0.86, 0], [-0.21, 0, 0.29]]}, {"site": "S1", "mean": -3.13, "tensor": [[-2.54, 0, -0.11], [0, -3.89, 0], [-0.41, 0, -2.96]]}, {"site": "S2", "mean": -2.3, "tensor": [[-2.58, 0, -0.83], [0, -2.03, 0], [-0.86, 0, -2.3]]}, {"site": "S3", "mean": -2.93, "tensor": [[-2.31, 0, 0.81], [0, -3.58, 0], [0.66, 0, -2.89]]}]}, "structure": {"cell": {"a": 11.722, "b": 4.022, "c": 11.429}, "sites": [["Sr", "4c", 0.1771, 0.25, 0.0048], ["Bi", "4c", 0.4824, 0.25, 0.8135], ["Cu", "4c", 0.2676, 0.25, 0.2831], ["S", "4c", 0.1261, 0.25, 0.443], ["S", "4c", 0.2869, 0.25, 0.6989], ["S", "4c", 0.4515, 0.25, 0.354]], "relaxed_in": "r²SCAN", "starting_structure": "a guess, made by putting other elements into another crystal's structure, and relaxing or resizing it with learned potentials"}, "ground_state": {"method": "r²SCAN", "program": "dft", "energy_above_hull_meV_per_atom": 0, "magnetic_order": "none"}, "notes_on_the_results": {"notes": ["Those differ slightly, which adds to the error of any difference between the runs, and can by itself fail a check.", "The field's k-mesh was a little too coarse. So HSE06's response is corrected by two thirds of the change that r²SCAN shows from that mesh to a converged one, since HSE06's electronic permittivity changed by about that share in our tests. Uncorrected, the mean electronic permittivity is 7.59.", "Where the gap without exact exchange is narrow or closed, as it is here, HSE06's electronic permittivity can be far off. In our test on PbS, as HSE06 relaxed it, it was 24% too low."]}, "run_times": {"this_property": ["HSE06 single point (24 atoms, 20 k-points): 65 s on 16 vCPUs (Intel Xeon).", "HSE06 DFPT permittivity and Born charges with their ground state (24 atoms, 20 k-points): 30 min on 32 vCPUs (Intel Xeon).", "r²SCAN DFPT permittivity and Born charges with their ground state (24 atoms, 20 k-points): 4.0 min on 16 vCPUs (Intel Xeon).", "r²SCAN DFPT permittivity and Born charges with their ground state (24 atoms, 40 k-points, further k-points of its own for the field's response): 2.4 min on 16 vCPUs (Intel Xeon).", "Together these used 18 vCPU-hours."]}}